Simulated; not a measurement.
{"formula": "Na2NpTe3", "space_group": "C2/m", "property": "orbital make-up of the electronic states", "method": {"name": "r²SCAN+rVV10, with Löwdin's projections of the states", "program": "our DFT code", "known_error": "In our tests on 61 crystals, our DFT code and VASP agreed within 0.05 eV on a centre and 1 point on a share nine times in ten, but another choice of orbitals often changes a share by 10 to 60% of itself, and typically moves a centre by 0.1 eV, or by 0.3 for an early metal's d and 0.7 for a metal's p."}, "notes": ["Our DFT code projects the states on free atoms' orbitals, made orthogonal by Löwdin's method, and our own script averages over energy, so counts and shares are approximate.", "A shell's centre is the mean energy of the middle 80% of its filled states, over all its element's atoms, and its marks are the means around their 10% and 90% points. Its count includes its share of the bonds, so a formally empty shell has one too.", "Energies are from the valence-band top, and states are counted down to −12 eV, or −17 for Np 6d, Te 5s and Te 5p. A shell may have gaps between its marks, so its centre is a mean and needn't be a level. Weight in a distant band can pull a mark far out, and the centre too.", "In reality the 5f states of Np are much changed by spin–orbit coupling and by correlation, which are left out, so their figures are only a rough guide.", "The shares of the highest filled and the lowest empty state are means over any states that are degenerate with them. Those within 0.3 eV can differ, since a flatter band nearby can outweigh that state.", "The rest of the states lies in shells that aren't named, such as most elements' outer s, or in no orbital, as between the atoms. Most metals' empty p shells aren't projected on, so their neighbours' counts and shares take in part of that weight.", "The d shell of Np is wide enough to take in part of the neighbours' states, so its weight in the filled states can be too high.", "These states are calculated without spin–orbit coupling, which would split Te 5p.", "The remaining notes are on the crystal's structure and ground state.", "A partly filled 5f shell has several states in r²SCAN, and a calculation can end in one that is up to 0.1 eV per atom above the lowest, with another gap and another ranking of the magnetic orders.", "The ground state's moments on neptunium are the spins alone, without the orbital moments that spin–orbit coupling brings. The real moments on neptunium, and their order, may be quite different, or they may vanish.", "With moments on an open 5f shell, the gap in r²SCAN+rVV10 was typically one to two thirds of HSE06's in our tests, both without spin–orbit coupling, which may narrow them.", "r²SCAN+rVV10 can choose the wrong magnetic order, or give one to a crystal that really has none."], "structure": {"cell": {"a": 7.744, "b": 13.41, "c": 7.784, "beta": 109.37}, "sites": [["Na", "2a", 0, 0, 0], ["Na", "2d", 0, 0.5, 0.5], ["Na", "4g", 0, 0.3395, 0], ["Np", "4h", 0, 0.1674, 0.5], ["Te", "4i", 0.2292, 0, 0.7359], ["Te", "8j", 0.2457, 0.1751, 0.2636]], "relaxed_in": "r²SCAN+rVV10", "starting_structure": "a calculated one from the Alexandria database"}, "values": {"filled_shells": {"Np 6d": {"electrons_per_atom": 2.3, "centre_eV": null, "lower_mark_eV": null, "upper_mark_eV": -0.8}, "Np 5f": {"electrons_per_atom": 4.0, "centre_eV": -0.77, "lower_mark_eV": -1.4, "upper_mark_eV": -0.2}, "Te 5s": {"electrons_per_atom": 1.7, "centre_eV": -9.74, "lower_mark_eV": -10.1, "upper_mark_eV": -9.1}, "Te 5p": {"electrons_per_atom": 4.7, "centre_eV": -1.29, "lower_mark_eV": -2.5, "upper_mark_eV": -0.3}}, "shares_within_0.3_eV_of_the_valence_band_top_percent": {"Te 5p": 72, "Np 5f": 24, "Np 6d": 2, "the rest": 2}, "shares_within_0.3_eV_of_the_conduction_band_bottom_percent": {"Np 5f": 82, "Te 5p": 13, "Np 6d": 3, "Te 5s": 1, "the rest": 2}, "shares_of_the_highest_filled_state_percent": {"Te 5p": 78, "Np 5f": 19, "Np 6d": 2, "the rest": 1}, "shares_of_the_lowest_empty_state_percent": {"Np 5f": 90, "Te 5p": 5, "Np 6d": 3, "Te 5s": 1, "the rest": 1}}, "ground_state": {"method": "r²SCAN+rVV10", "program": "our DFT code", "energy_above_hull_meV_per_atom": 10, "magnetic_order": "antiferromagnetic"}, "notes_on_the_results": {"notes": ["Part of Np 6d lies far down, among the s bands, which pull its lower mark down to −9.8 eV, and can pull its centre too, which comes out at −2.63 eV, so neither is given as a value."]}, "run_times": {"this_property": ["Our DFT code, r²SCAN+rVV10 single point with density of states (24 atoms, 48 k-points, 280-point k-mesh for the density of states, spin-polarised): 8.0 min on 32 vCPUs (AMD EPYC)."]}}